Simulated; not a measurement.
{"subject": "Si with B on 0.781% of the Si sites (3.9×10²⁰ cm⁻³)", "series": ["Dopants on 0.781% of the Si sites of Si (3.9×10²⁰ cm⁻³)", "B in Si"], "host": {"name": "Si", "space_group": "Fd-3m", "conventional_vectors_ang": {"a": [5.444, 0.0, 0.0], "b": [0.0, 5.444, 0.0], "c": [0.0, 0.0, 5.444]}, "about": "Its lattice was relaxed beforehand in our DFT code, with r²SCAN.", "conduction_edge_at": "0.83 of the way from Γ to X", "valence_edge_at": "Γ"}, "cell": {"about": "One neutral dopant in a periodic cell with the undoped lattice, so the dopants form an ordered array, all of them substitutional, with no pairs, clusters or compensating defects. It doesn't show whether so much can be dissolved, or how much of it would be active in a real sample. In particular, one neutral dopant can't form a negative DX centre by taking another's electron.", "formula": "Si127B", "nearest_dopants_apart_ang": 15.4, "vectors_ang": [[0.0, 10.889, 10.889], [10.889, 0.0, 10.889], [10.889, 10.889, 0.0]]}, "structure": {"method": "r²SCAN in VASP 6.6.1 (our patched build), on a k-mesh of 3×3×3, through Γ, with our own optimiser. PBEsol first relaxed 6 starts with no symmetry in a cell of 64 atoms: the dopant on its site, with its neighbours moved out or in, with a bond broken in either of two ways, and shaken. r²SCAN then relaxed the lowest few there, each with the symmetry that it nearly had, and the best once more with no symmetry and a bond stretched. The lowest, and up to three others that might be lower at this concentration, were then relaxed in this cell. A form with less symmetry is taken only if it's lower by about 0.03 eV. In r²SCAN, a dopant whose valence differs from the replaced atom's began with a moment, and unless one is given lost it, or was lower without it. A hybrid's own relaxation, which wasn't run, might trap a carrier that this leaves free.", "site": "Si site, beside 4 Si", "point_group": "-43m", "keeps_the_site's_symmetry": true, "dopant's_move_ang": 0.0, "bonds_ang": ["Si 2.093", "Si 2.093", "Si 2.093", "Si 2.093"], "the_replaced_atom's_bonds_ang": ["Si 2.357", "Si 2.357", "Si 2.357", "Si 2.357"], "atoms_near_the_dopant_ang": ["B 0.000 0.000 0.000", "Si -1.208 1.208 1.208", "Si 1.208 -1.208 1.208", "Si -1.208 -1.208 -1.208", "Si 1.208 1.208 -1.208", "Si 2.672 2.672 -0.015", "Si -2.672 -2.672 -0.015", "Si 2.672 -0.015 2.672", "Si 0.016 -2.672 2.672", "Si -2.672 -0.015 -2.672", "Si 0.016 2.672 -2.672", "Si -0.015 2.672 2.672", "Si -2.672 0.015 2.672", "Si -2.672 2.672 0.016", "Si -0.015 -2.672 -2.672", "Si 2.672 0.015 -2.672", "Si 2.672 -2.672 0.016"]}, "lattice_strain": {"method": "r²SCAN in VASP 6.6.1 (our patched build): the doped cell's stress, less the undoped cell's and corrected for the plane waves' cutoff and the forces left on its atoms, over the host's stiffness. This is the strain that would free the cell, to first order, averaged over the dopant's orientations. It includes the free carriers' own effect. The bands below are at the undoped lattice, and the gap's further change is the undoped host's under this strain, in r²SCAN.", "known_error": "Against measured lattices, for 17 dopants in Si, Ge, diamond, GaAs, GaSb and two oxides, the median error in the strain over the dopants' density was 0.25 Å³, or 9%, with every sign right, which passed our check. In those oxides, Nb's in SrTiO₃ was 1% too large, and Sn's in In₂O₃ 37% too small. It has no layered host.", "mean_linear_strain_percent": -0.229, "linear_strain_over_the_dopants'_density_ang3": -5.92, "gap's_further_change_eV": -0.012}, "bands": {"method": "Each method is a self-consistent run in VASP 6.6.1 (our patched build) on the structure above, with a Gaussian smearing of 0.08 eV and no spin–orbit coupling. Our own script unfolds its orbitals by projecting them on the host's Bloch states. A doped cell's band edge is where most of the weight of the host's edge state has gone, so the dopant's own states may lie in the gap beyond it. Where the dopant splits degenerate states, an edge or valley is the mean of those that fold onto one k-point of the cell. Changes are from the same cell with no dopant, and an edge's own shift is against the mean potential at the cores of the host's atoms beyond the dopant's neighbours. A share on an atom is that of the weight within all the atoms' spheres. Carriers count as free where over half of their orbital (or 35%, if that gives a whole number of them) lies on the host's few states nearest the edge, or nearly all on its nearest dozen, and the edge itself holds some. Two filled orbitals that share one such state evenly count as one. The plane waves reach 330 eV, with the PAW files B_GW and Si_GW. The undoped host's Fermi surface for that many carriers comes from fine k-meshes of its primitive cell, in the same method, at 0 K, and gives the rigid bands' values. The unfolded band's shift and slope at 4 pairs of k-points then give the values with the dopant, and those with the same carriers in a uniform background in its place. Those points lie away from the array's Bragg planes, on HSE06's surface for the nearest of 0.5, 1, 2 or 3 carriers in the cell. An ordered array also slows an orbital just by mixing in the host's states that it folds nearby, as a random alloy wouldn't. So the slope is divided by that which the same mixture of up to 14 of the nearest would have in the rigid bands. The Fermi level and the edges keep the array's repulsion between those states, except among nearly level ones, whose mean is taken. The optical mass is ne²/ε₀ωp², with ωp unscreened, so a measured plasma edge lies lower by about √ε∞. It has no enhancement by phonons. None of these functionals has the carriers' dynamical screening, which narrows a real doped crystal's gap, and only the hybrid has part of their exchange. The array folds host states near the valence edge onto each other, and the dopant's self-consistent potential mixes them. The scattering potential is the root-mean-square matrix element between those that first become nearly level, about 0.23 eV from the edge and 0.50 Å⁻¹ apart, times the cell's volume. Where a second band is nearly level at the same wavevector, the mean includes the element with it too, which may be zero by symmetry. In the Born approximation the rate of scattering between them goes as its square. It isn't a mobility, and says nothing of scattering between other states. It's left out where the dopant mixes them strongly with further levels.", "known_error": "The masses missed our check against measured plasma energies: for 10 pairs of host and dopant, HSE06's median error was 32%, and the meta-GGAs' 19 to 34%. In HSE06, Mo in In₂O₃ got no mass, and counts as a miss. P in Ge was within 1%, Sn in In₂O₃ about 10% too light, C in GaAs 45% too heavy, and Nb in SrTiO₃ 65% too light. Two labs' masses for Al in ZnO themselves differ by a factor of 1.8. The rise of the absorption edge, or of the Fermi level over the valence edge, missed our check: for 10 donors in oxides and GaN, HSE06's was always above the measured one, by a median of 0.24 eV, or 82%, and the meta-GGAs' by 0.23 to 0.29 eV. It had the right order in 39 of the 41 pairs of one lab's samples that differ by over 0.05 eV. The gap's narrowing by carriers missed our check: for Si in β-Ga₂O₃ and Zn in GaAs, HSE06 gave only about 12% of that inferred from measurements, and the meta-GGAs about 5%. In our tests on F in ZnO and Al in Si, a cutoff of 620 eV with finer grids moved the meta-GGAs' change of gap, Fermi level and mass by at most 1%. For Al in 54 atoms of Si, a finer k-mesh moved HSE06's by 3%, 1% and under 1%. The array's shape matters. For 147 dopants in two shapes of cell, scaled to one concentration, r²SCAN's change of gap differed by a median of 0.012 eV (28% of it), and for one in ten by over 0.04 eV, or more than its own size. Between two shapes of cell, for 120 donors and acceptors in r²SCAN, the dopant's effect on the Fermi level differed by a median of 0.006 eV (2% of its depth), and for one in ten by over 0.04 eV (9%). Its effect on the mass differed by under 4% of the mass for nine in ten.", "HSE06, a screened hybrid": {"k_mesh": "2×2×2, through Γ", "spin": "It was run without spin.", "outcome": "Each dopant gives 1 free hole to the host's valence band, or 3.9×10²⁰ cm⁻³.", "undoped_gap_eV": 1.143, "gap_change_eV": -0.026, "conduction_edge": {"shift_eV": 0.035, "weight_kept_percent": 100, "on_the_dopant_percent": 0.2}, "valence_edge": {"shift_eV": 0.061, "weight_kept_percent": 99, "on_the_dopant_percent": 1.3}, "free_holes": {"with_the_dopant": {"fermi_level_below_the_valence_edge_eV": 0.164, "fermi_level_below_the_conduction_edge_eV": 1.281, "optical_mass_in_electron_masses": 0.342, "unscreened_plasma_energy_eV": 1.25}, "undoped_in_a_uniform_background": {"gap_change_eV": -0.006, "fermi_level_below_the_valence_edge_eV": 0.165, "optical_mass_in_electron_masses": 0.341, "unscreened_plasma_energy_eV": 1.25}, "undoped_with_rigid_bands": {"fermi_level_below_the_valence_edge_eV": 0.162, "optical_mass_in_electron_masses": 0.343, "unscreened_plasma_energy_eV": 1.25, "states_at_the_fermi_level_per_eV_cm3": 3.7e+21}}, "band_at_the_fermi_surface": {"slope_over_the_undoped_band's": 1.0, "at_each_pair_of_k_points": [1.0, 1.0, 1.0, 1.0], "with_only_the_seven_nearest_put_down_to_the_array": 1.0, "with_the_array's_own_slowing": 1.0, "weight_kept_percent": 99, "on_the_dopant_percent": 1.3, "mostly_in_its_shell": "p", "on_the_replaced_atom_when_undoped_percent": 0.8}, "scattering_potential_for_holes_eV_ang3": 18.0}, "r²SCAN, a meta-GGA": {"k_mesh": "5×5×5, through Γ", "spin": "It was run without spin.", "outcome": "Each dopant gives 1 free hole to the host's valence band, or 3.9×10²⁰ cm⁻³.", "undoped_gap_eV": 0.779, "gap_change_eV": -0.01, "conduction_edge": {"shift_eV": 0.035, "weight_kept_percent": 100, "on_the_dopant_percent": 0.3}, "valence_edge": {"shift_eV": 0.046, "weight_kept_percent": 99, "on_the_dopant_percent": 1.3}, "free_holes": {"with_the_dopant": {"fermi_level_below_the_valence_edge_eV": 0.164, "fermi_level_below_the_conduction_edge_eV": 0.932, "optical_mass_in_electron_masses": 0.338, "unscreened_plasma_energy_eV": 1.26}, "undoped_in_a_uniform_background": {"gap_change_eV": 0.008, "fermi_level_below_the_valence_edge_eV": 0.164, "optical_mass_in_electron_masses": 0.336, "unscreened_plasma_energy_eV": 1.26}, "undoped_with_rigid_bands": {"fermi_level_below_the_valence_edge_eV": 0.164, "optical_mass_in_electron_masses": 0.336, "unscreened_plasma_energy_eV": 1.26, "states_at_the_fermi_level_per_eV_cm3": 3.6e+21}, "rigid_bands'_change_with_spin_orbit_coupling": {"fermi_level's_depth_eV": 0.015, "optical_mass_percent": 3}}, "band_at_the_fermi_surface": {"slope_over_the_undoped_band's": 1.0, "at_each_pair_of_k_points": [0.99, 0.99, 1.0, 1.0], "with_only_the_seven_nearest_put_down_to_the_array": 1.0, "with_the_array's_own_slowing": 0.99, "weight_kept_percent": 99, "on_the_dopant_percent": 1.3, "mostly_in_its_shell": "p", "on_the_replaced_atom_when_undoped_percent": 0.8}, "scattering_potential_for_holes_eV_ang3": 17.0}, "TASK, a meta-GGA made for band gaps": {"k_mesh": "5×5×5, through Γ", "spin": "It was run without spin.", "outcome": "Each dopant gives 1 free hole to the host's valence band, or 3.9×10²⁰ cm⁻³.", "undoped_gap_eV": 1.024, "gap_change_eV": -0.013, "conduction_edge": {"shift_eV": 0.038, "weight_kept_percent": 100, "on_the_dopant_percent": 0.3}, "valence_edge": {"shift_eV": 0.051, "weight_kept_percent": 99, "on_the_dopant_percent": 1.3}, "free_holes": {"with_the_dopant": {"fermi_level_below_the_valence_edge_eV": 0.186, "fermi_level_below_the_conduction_edge_eV": 1.197, "optical_mass_in_electron_masses": 0.307, "unscreened_plasma_energy_eV": 1.32}, "undoped_in_a_uniform_background": {"gap_change_eV": 0.009, "fermi_level_below_the_valence_edge_eV": 0.187, "optical_mass_in_electron_masses": 0.307, "unscreened_plasma_energy_eV": 1.32}, "undoped_with_rigid_bands": {"fermi_level_below_the_valence_edge_eV": 0.187, "optical_mass_in_electron_masses": 0.306, "unscreened_plasma_energy_eV": 1.32, "states_at_the_fermi_level_per_eV_cm3": 3.2e+21}}, "band_at_the_fermi_surface": {"slope_over_the_undoped_band's": 1.0, "at_each_pair_of_k_points": [1.0, 1.0, 1.0, 1.0], "with_only_the_seven_nearest_put_down_to_the_array": 1.0, "with_the_array's_own_slowing": 0.99, "weight_kept_percent": 99, "on_the_dopant_percent": 1.4, "mostly_in_its_shell": "p", "on_the_replaced_atom_when_undoped_percent": 0.8}, "scattering_potential_for_holes_eV_ang3": 18.0}, "LAK, a meta-GGA made for gaps and bonding": {"k_mesh": "5×5×5, through Γ", "spin": "It was run without spin.", "outcome": "Each dopant gives 1 free hole to the host's valence band, or 3.9×10²⁰ cm⁻³.", "undoped_gap_eV": 1.136, "gap_change_eV": -0.011, "conduction_edge": {"shift_eV": 0.037, "weight_kept_percent": 100, "on_the_dopant_percent": 0.3}, "valence_edge": {"shift_eV": 0.048, "weight_kept_percent": 99, "on_the_dopant_percent": 1.4}, "free_holes": {"with_the_dopant": {"fermi_level_below_the_valence_edge_eV": 0.162, "fermi_level_below_the_conduction_edge_eV": 1.287, "optical_mass_in_electron_masses": 0.355, "unscreened_plasma_energy_eV": 1.23}, "undoped_in_a_uniform_background": {"gap_change_eV": 0.008, "fermi_level_below_the_valence_edge_eV": 0.163, "optical_mass_in_electron_masses": 0.353, "unscreened_plasma_energy_eV": 1.23}, "undoped_with_rigid_bands": {"fermi_level_below_the_valence_edge_eV": 0.163, "optical_mass_in_electron_masses": 0.352, "unscreened_plasma_energy_eV": 1.23, "states_at_the_fermi_level_per_eV_cm3": 3.7e+21}}, "band_at_the_fermi_surface": {"slope_over_the_undoped_band's": 0.99, "at_each_pair_of_k_points": [0.99, 0.99, 0.99, 0.99], "with_only_the_seven_nearest_put_down_to_the_array": 0.99, "with_the_array's_own_slowing": 0.99, "weight_kept_percent": 99, "on_the_dopant_percent": 1.4, "mostly_in_its_shell": "p", "on_the_replaced_atom_when_undoped_percent": 0.8}, "scattering_potential_for_holes_eV_ang3": 18.0}, "agreement": "The methods agree on the number of free carriers. At the undoped lattice the gap narrows in HSE06, r²SCAN, TASK and LAK. Against the rigid bands', the optical mass changes by no more than 8% in HSE06, r²SCAN, TASK and LAK."}, "run_times": ["PBEsol relaxation of a doped cell in VASP, 6 runs (64 atoms): 205 to 463 s each on 8 vCPUs (AMD EPYC, Intel Xeon).", "r²SCAN relaxation of a doped cell in VASP (64 atoms): 460 s on 16 vCPUs (Intel Xeon).", "r²SCAN relaxation of a doped cell in VASP, 2 runs (64 to 128 atoms): 982 to 1,049 s each on 32 vCPUs (AMD EPYC).", "r²SCAN bands of the doped cell in VASP (128 atoms): 1,083 s on 32 vCPUs (AMD EPYC).", "r²SCAN stress of the doped cell in VASP (128 atoms): 1,987 s on 32 vCPUs (AMD EPYC).", "r²SCAN stress of the undoped cell in VASP (128 atoms): 2,045 s on 32 vCPUs (AMD EPYC).", "r²SCAN bands of the undoped cell in VASP (128 atoms): 1,024 s on 32 vCPUs (AMD EPYC).", "r²SCAN bands of the undoped cell with carriers in a uniform background in VASP (128 atoms): 1,368 s on 32 vCPUs (AMD EPYC).", "TASK bands of the doped cell in VASP (128 atoms): 1,768 s on 32 vCPUs (AMD EPYC).", "TASK bands of the undoped cell in VASP (128 atoms): 1,072 s on 32 vCPUs (Intel Xeon).", "TASK bands of the undoped cell with carriers in a uniform background in VASP (128 atoms): 1,362 s on 32 vCPUs (Intel Xeon).", "LAK bands of the doped cell in VASP (128 atoms): 1,021 s on 32 vCPUs (Intel Xeon).", "LAK bands of the undoped cell in VASP (128 atoms): 982 s on 32 vCPUs (AMD EPYC).", "LAK bands of the undoped cell with carriers in a uniform background in VASP (128 atoms): 1,482 s on 32 vCPUs (AMD EPYC).", "HSE06 bands of the doped cell in VASP (128 atoms): 9,941 s on 32 vCPUs (AMD EPYC).", "HSE06 bands of the undoped cell in VASP (128 atoms): 9,549 s on 32 vCPUs (Intel Xeon).", "HSE06 bands of the undoped cell with carriers in a uniform background in VASP (128 atoms): 14,796 s on 32 vCPUs (AMD EPYC)."]}